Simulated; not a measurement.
{"formula": "Sc2SnP", "space_group": "R-3m", "property": "orbital make-up of the electronic states", "method": {"name": "r²SCAN, with Löwdin's projections of the states", "program": "our DFT code", "known_error": "In our tests on 61 crystals, our DFT code and VASP agreed within 0.05 eV on a centre and 1 point on a share nine times in ten, but another choice of orbitals often changes a share by 10 to 60% of itself, and typically moves a centre by 0.1 eV, or by 0.3 for an early metal's d and 0.7 for a metal's p."}, "notes": ["Our DFT code projects the states on free atoms' orbitals, made orthogonal by Löwdin's method, and our own script averages over energy, so counts and shares are approximate.", "A shell's centre is the mean energy of the middle 80% of its filled states, over all its element's atoms, and its marks are the means around their 10% and 90% points. Its count includes its share of the bonds, so a formally empty shell has one too.", "Energies are from the Fermi level, and states are counted down to −17 eV. A shell may have gaps between its marks, so its centre is a mean and needn't be a level. Weight in a distant band can pull a mark far out, and the centre too.", "Densities of states are of both spins, and are converged to about 5%, except beside narrow peaks and in dips. Those at the Fermi level are averaged over about 0.1 eV, so beside a steep edge they take in its tail.", "The rest of the states lies in shells that aren't named, such as most elements' outer s, or in no orbital, as between the atoms. Most metals' empty p shells aren't projected on, so their neighbours' counts and shares take in part of that weight.", "The d shell of Sc is wide enough to take in part of the neighbours' states, so its weight in the filled states and at the Fermi level can be too high.", "These states are calculated without spin–orbit coupling, which would split Sn 5p."], "structure": {"cell": {"a": 3.686, "c": 22.125}, "sites": [["Sc", "6c", 0, 0, 0.2331], ["Sn", "3a", 0, 0, 0], ["P", "3b", 0, 0, 0.5]], "relaxed_in": "r²SCAN", "starting_structure": "a calculated one from the Alexandria database"}, "values": {"filled_shells": {"Sc 3d": {"electrons_per_atom": 1.9, "centre_eV": -2.35, "lower_mark_eV": null, "upper_mark_eV": -0.4}, "Sn 5s": {"electrons_per_atom": 1.5, "centre_eV": -7.28, "lower_mark_eV": -8.7, "upper_mark_eV": -4.6}, "Sn 5p": {"electrons_per_atom": 3.0, "centre_eV": -2.14, "lower_mark_eV": -5.0, "upper_mark_eV": -0.8}, "P 3p": {"electrons_per_atom": 4.0, "centre_eV": -3.3, "lower_mark_eV": -4.6, "upper_mark_eV": -2.0}}, "states_at_the_fermi_level_per_eV_per_atom": 0.36, "mean_states_per_eV_per_atom_in_ranges_from_the_fermi_level": {"−1.5 to 0 eV": 0.36, "−0.3 to 0 eV": 0.39, "0 to 0.3 eV": 0.31, "0 to 1.5 eV": 0.66}, "shares_at_the_fermi_level_percent": {"Sc 3d": 74, "Sn 5p": 19, "P 3p": 1, "Sn 5s": 1, "the rest": 5}, "states_at_the_fermi_level_per_eV_per_atom_of_its_element": {"Sc 3d": 0.53, "Sn 5s": 0.01, "Sn 5p": 0.27, "P 3p": 0.019}}, "ground_state": {"method": "r²SCAN", "program": "our DFT code", "energy_above_hull_meV_per_atom": 31, "magnetic_order": "none"}, "notes_on_the_results": {"notes": ["Part of Sc 3d lies far down, among the s bands, which pull its lower mark down to −6.7 eV, so that isn't given as a value.", "Within 1.5 eV of the Fermi level the density of states, per eV and atom and averaged over about 0.1 eV, is highest (1.06) at +0.90 eV. Within 1.5 eV of the Fermi level it is lowest (0.23) at −0.90 eV."]}, "run_times": {"this_property": ["Our DFT code, r²SCAN single point with density of states (4 atoms, 11×11×11 k-mesh, 21×21×21 k-mesh for the density of states): 11 s on 16 vCPUs (AMD EPYC)."]}}